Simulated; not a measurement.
{"formula": "TiSi2O6", "space_group": "Pbca", "property": "refractive index and optical absorption", "method": {"name": "r²SCAN by independent particles, moved to HSE06's gap, without excitons, local fields, phonons or spin–orbit coupling", "program": "dft", "known_error": "In our tests on 54 crystals with direct gaps over 1.2 eV, it missed the refractive index measured below the gap by 3% on average, while Abbe numbers were about a quarter too high, and absorption near the edge was often only half the measured."}, "notes": ["The onsets share the error of HSE06's gap. In our tests on 35 oxides of early transition metals to which it gave over 4 eV, HSE06's gap was always wider than the measured one, mostly an edge of absorption, by 1.0 eV on average.", "The remaining notes are on the crystal's structure and ground state.", "In a wide-gap oxide of Ti, V, Nb, Ta, Mo or W, the gap in r²SCAN is typically 0 to 15% below the measured edge of absorption, by our tests."], "caution": "The crystal's structure or ground state is in some doubt; see the notes after the results.", "structure": {"cell": {"a": 4.831, "b": 18.908, "c": 11.119}, "sites": [["Ti", "8c", 0.0188, 0.1257, 0.0108], ["Si", "8c", 0.1526, 0.7401, 0.8309], ["Si", "8c", 0.2815, 0.5074, 0.6705], ["O", "8c", 0.1071, 0.5124, 0.7954], ["O", "8c", 0.1912, 0.6839, 0.3964], ["O", "8c", 0.2023, 0.5724, 0.5829], ["O", "8c", 0.1707, 0.2331, 0.7071], ["O", "8c", 0.2442, 0.6779, 0.9221], ["O", "8c", 0.2181, 0.0672, 0.1051]], "relaxed_in": "r²SCAN", "starting_structure": "a calculated one from the Materials Project"}, "values": {"refractive_index_at_long_wavelengths": 1.66, "electronic_permittivity": 2.74, "refractive_index_at_589_nm": 1.68, "refractive_index_at_589_nm_by_polarisation": {"along a": 1.65, "along b": 1.71, "along c": 1.67}, "birefringence_at_long_wavelengths": 0.056, "birefringence_at_589_nm": 0.062, "abbe_number": 42, "onset_of_direct_absorption_at_1_per_μm_eV": 6.07, "onset_above_band_gap_eV": 0.1, "onset_of_direct_absorption_at_10_per_μm_eV": 6.19, "direct_absorption_at_589_nm_per_μm": 0, "efficiency_of_an_ideal_solar_cell_0.5_μm_thick_by_direct_absorption_percent": 0.0}, "ground_state": {"method": "r²SCAN", "program": "dft", "energy_above_hull_meV_per_atom": 57, "magnetic_order": "none"}, "notes_on_the_results": {"notes": ["Every transition is moved up by 1.32 eV, which makes the least direct gap 5.97 eV, as in HSE06. That is also its band gap.", "The transition across r²SCAN's least direct gap, at Γ, is forbidden or nearly so: its Kane energy 2|p|²/m is under 0.01 eV. The first transition at that point whose mean Kane energy is 1 eV or more lies 0.24 eV higher.", "Some polarisation reaches 1 per μm at 6.05 eV, and at 6.14 eV all of them do, a spread of 0.08 eV. By axis, it is first reached at 6.05 eV along a, 6.12 eV along b and 6.14 eV along c.", "Up to 13 eV, the mean ε₂, smoothed by 0.1 eV, has peaks of 2.5 at 6.5 eV, 2.8 at 7.7 eV and 3.2 at 11.8 eV.", "The remaining notes are on the crystal's structure and ground state.", "The crystal's relaxation moved far from the starting structure.", "Another structure of this formula, one from the Materials Project in space group C2/c, lies 33 meV per atom below the crystal."]}, "run_times": {"this_property": ["HSE06 single point with band energies (72 atoms, 6 k-points, bands at 6 k-points): 53 s on 32 vCPUs (AMD EPYC).", "r²SCAN single point with independent-particle optics (72 atoms, 16 k-points, 8-point k-mesh for the optics, 479 bands, k·p interpolation between the k-points): 1.8 min on 16 vCPUs (AMD EPYC).", "r²SCAN single point with independent-particle optics (72 atoms, 16 k-points, 1 k-point for the optics, 175 empty bands): 47 s on 16 vCPUs (AMD EPYC).", "Together these used 69 vCPU-minutes."]}}